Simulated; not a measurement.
{"formula": "MgHfPdIn", "space_group": "F-43m", "property": "relaxed structure and formation energy", "method": {"name": "r²SCAN", "program": "dft", "known_error": "On alloys and other crystals with few anions or none in our tests, it missed measured formation enthalpies by 0.05 eV per atom and volumes by 1.5% on average. Its competing phases and elements may have used any of our builds. Put on one zero, their energies agreed within 0.13 meV per atom in nine of ten, but about one magnetic run in fifty ended in another state."}, "notes": ["A learned potential took the relaxation's first steps, and DFT finished it. No distortion of lower symmetry was looked for, except any that an order of spins or orbitals brings, so the crystal may be unstable against one.", "The values with spin–orbit coupling rest on a further run, with no atom moved. All the others leave it out.", "The hull is built from a list of measured and predicted phases of these elements, in the same method. Most of those were relaxed by a learned potential and then loosely by DFT, which in a few left the potential's cell as it was.", "In our tests the cohesive energies of 22 transition metals missed by 0.4 eV per atom on average, and a compound carries its elements' errors in proportion.", "The states at the Fermi level are averaged over about 0.1 eV.", "Our list of phases has no other structure of this formula, so none was compared."], "structure": {"cell": {"a": 6.724}, "sites": [["Mg", "4a", 0, 0, 0], ["Hf", "4b", 0.5, 0.5, 0.5], ["Pd", "4c", 0.25, 0.25, 0.25], ["In", "4d", 0.75, 0.75, 0.75]], "relaxed_in": "r²SCAN", "before_relaxation": {"source": "a calculated one from the Alexandria database", "space_group": "F-43m", "cell": {"a": 6.763}, "sites": [["Mg", "4a", 0, 0, 0], ["Hf", "4b", 0.5, 0.5, 0.5], ["Pd", "4c", 0.25, 0.25, 0.25], ["In", "4d", 0.75, 0.75, 0.75]]}}, "values": {"formation_energy_eV_per_atom": -0.396, "energy_above_hull_meV_per_atom": 102, "cohesive_energy_eV_per_atom": 4.04, "band_gap_eV": 0.0, "states_at_fermi_level_per_eV_per_atom": 0.38, "unenhanced_sommerfeld_coefficient_mJ_per_K2_per_mol_of_atoms": 0.89, "density_g_per_cm3": 9.26, "volume_Å3_per_atom": 19.0, "magnetic_order": "none", "formation_energy_with_spin_orbit_eV_per_atom": -0.395, "band_gap_with_spin_orbit_eV": 0.0, "states_at_fermi_level_with_spin_orbit_per_eV_per_atom": 0.38, "dimensions_of_bonding": 3, "is_polar": false, "nearest_neighbours_Å": {"Hf–Pd": 2.91, "Mg–In": 2.91, "Mg–Pd": 2.91}, "neighbours": {"Mg": "4 Pd at 2.91 Å, 4 In at 2.91 Å and 6 Hf at 3.36 Å", "Hf": "4 Pd at 2.91 Å, 4 In at 2.91 Å and 6 Mg at 3.36 Å", "Pd": "4 Hf at 2.91 Å, 4 Mg at 2.91 Å and 6 In at 3.36 Å", "In": "4 Mg at 2.91 Å, 4 Hf at 2.91 Å and 6 Pd at 3.36 Å"}, "lowest_mixture_of_other_formulas": [{"formula": "MgHf2In3", "space_group": "Cmmm", "share_of_atoms": 0.375, "formation_energy_eV_per_atom": -0.254, "structure_is_by_analogy": true}, {"formula": "Hf2Pd2In", "space_group": "P4_2/mnm", "share_of_atoms": 0.312, "formation_energy_eV_per_atom": -0.685, "structure_is_from": "the Materials Project"}, {"formula": "Mg2Pd", "space_group": "Fd-3m", "share_of_atoms": 0.188, "formation_energy_eV_per_atom": -0.528, "structure_is_from": "the Materials Project"}, {"formula": "MgPd", "space_group": "Pm-3m", "share_of_atoms": 0.125, "formation_energy_eV_per_atom": -0.717, "structure_is_from": "the Materials Project"}], "energy_above_that_mixture_meV_per_atom": 102}, "notes_on_the_results": {"notes": ["The formation energy is relative to hcp Mg, hcp Hf, fcc Pd (ferromagnetic in r²SCAN, unlike the real metal; the moments lower that metal by about 10 meV per Pd atom) and tetragonal In.", "No lower state came from starting with parallel or opposed spins."]}, "run_times": {"relaxation_and_ground_state": ["The learned potential PET-MAD, first guess at the structure, which DFT may not use (4 atoms): 10 s on 4 vCPUs (Intel Xeon).", "r²SCAN single point, 8 runs: from 7 s (4 atoms, 5×5×5 k-mesh, spin-polarised) to 29 s (8 atoms, 256 k-points, spin-polarised, light settings) on 4 vCPUs (Intel Xeon), summing to 1.8 min.", "r²SCAN relaxation, 2 runs (4 atoms, 4 steps): 11 s (8×8×8 k-mesh) and 29 s (14×14×14 k-mesh) on 4 vCPUs (Intel Xeon).", "r²SCAN single point with band energies (4 atoms, 8×8×8 k-mesh, bands at 108 k-points): 14 s on 4 vCPUs (Intel Xeon).", "r²SCAN single point with density of states (4 atoms, 12×12×12 k-mesh): 19 s on 4 vCPUs (Intel Xeon).", "r²SCAN+SOC single point with density of states (4 atoms, 12×12×12 k-mesh): 8 s on 16 vCPUs (AMD EPYC).", "Together these used 15 vCPU-minutes."]}}